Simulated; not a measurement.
{"formula": "Li2FeCr(PO4)2", "space_group": "P2_1/m", "property": "magnetic ordering temperature, exchange couplings and magnons", "method": {"name": "r²SCAN+U (U = 2.5 eV on Fe and 1 eV on Cr) fit to collinear orders' energies, with a classical Monte Carlo", "program": "The DFT code and UppASD 6.0.2", "known_error": "On oxides and fluorides with a U it was mostly too low, and came within a quarter of the measured ordering temperature for 7 of 9 in our first test but only 1 of 11 in a second, where it gave 0.1 to 2 times the measured one, and it was far too high for a ferromagnetic iodide."}, "notes": ["The couplings are from the energies of collinear orders, with the relaxed crystal held. 13 runs were made, in cells of up to 56 atoms. The k-meshes have 16 to 36 points.", "The magnons are from linear spin-wave theory without anisotropy.", "The Curie–Weiss temperature is much rougher than an ordering temperature, and can have the wrong sign where couplings compete.", "A coupling's neighbours are the number of such pairs that an atom of its first site has, on average.", "With the same couplings, quantum spins S would have mean-field and Curie–Weiss temperatures (S + 1)/S times as large as these classical ones.", "With a U the couplings and magnons may still be too strong. Classical spins order too low, which can hide that in the temperature.", "The remaining notes are on the crystal's structure and ground state.", "In our tests on oxides, the gap in r²SCAN with a U missed measured ones by 0.5 eV on average, and was about as often too wide as too narrow.", "r²SCAN+U can choose the wrong magnetic order, or give one to a crystal that really has none."], "caution": "The crystal's structure or ground state is in some doubt; see the notes after the results.", "values": {"neel_temperature_K": 31, "mean_field_temperature_K": 53, "curie_weiss_temperature_K": -53, "model_keeps_the_order": true, "magnon_bandwidth_meV": 7.3, "fastest_magnon_speed_km_per_s": 3.0, "slowest_magnon_speed_km_per_s": 1.3, "mean_spins_with_what_they_induce_μB": {"Fe": 4.0, "Cr": 4.0}, "chief_couplings": [{"pair": "Fe–Cr", "distance_Å": 3.71, "neighbours": 2, "spins": "opposed", "J_meV": -4.67}, {"pair": "Fe–Cr", "distance_Å": 3.91, "neighbours": 2, "spins": "opposed", "J_meV": -1.46}, {"pair": "Fe–Fe", "distance_Å": 5.55, "neighbours": 2, "spins": "opposed", "J_meV": -1.14}, {"pair": "Cr–Cr", "distance_Å": 5.64, "neighbours": 2, "spins": "opposed", "J_meV": -0.27}]}, "structure": {"cell": {"a": 4.71, "b": 5.876, "c": 10.687, "beta": 91.84}, "sites": [["Li", "2a", 0, 0, 0], ["Li", "2d", 0.5, 0, 0.5], ["Fe", "2e", 0.014, 0.25, 0.7204], ["Cr", "2e", 0.5161, 0.25, 0.2255], ["P", "2e", 0.5844, 0.25, 0.9005], ["P", "2e", 0.9232, 0.25, 0.4132], ["O", "2e", 0.2429, 0.25, 0.4194], ["O", "2e", 0.2602, 0.25, 0.8974], ["O", "2e", 0.7188, 0.25, 0.0329], ["O", "2e", 0.7878, 0.25, 0.5422], ["O", "4f", 0.2106, 0.5452, 0.6626], ["O", "4f", 0.2887, 0.54, 0.1688]], "relaxed_in": "r²SCAN+U (U = 2.5 eV on Fe and 1 eV on Cr)", "starting_structure": "a calculated one from the Materials Project"}, "ground_state": {"method": "r²SCAN+U", "program": "dft", "energy_above_hull_meV_per_atom": 43, "magnetic_order": "antiferromagnetic"}, "notes_on_the_results": {"notes": ["They are fitted to E = −Σ J e·e over pairs of unit vectors, so a positive J favours parallel spins. There are 7 couplings, out to 5.7 Å, which take in those of longer bonds. Of the couplings, 3 are too small to tell from none, and taken as none. The fit misses the energies by 0.05 meV per spin, where those energies span 14 meV per spin.", "All of one atom's couplings add up to: Fe +14.5, Cr +12.8 meV. In such a sum each counts as positive where it favours this order. In the model, parallel spins lie 14 meV per spin above this order, with the structure held.", "In the model this order is stable against every small turn, so no spiral, canting or other order lies lower.", "The remaining notes are on the crystal's structure and ground state.", "The lowest calculated mixture of competing phases rests on the fitted energy of Fe, with which that metal's compounds are usually off by 0.1 eV for each of its atoms, and seldom by over 0.3. Alloys and other metal-rich compounds of Fe are left out in r²SCAN+U, and one of them might lower the mixture."]}, "run_times": {"this_property": ["r²SCAN+U single point, 13 runs (spin-polarised): from 10 s (28 atoms, 36 k-points) to 40 s (56 atoms, 18 k-points) on 16 vCPUs (Intel Xeon), summing to 4.3 min.", "UppASD, classical Heisenberg Monte Carlo temperature scan with the model's ground state and spin waves (4 spins and 12 couplings per cell, supercells of some thousands of spins): 15 s on 16 vCPUs (Intel Xeon).", "Together these used 73 vCPU-minutes."]}}